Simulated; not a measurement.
{"formula": "P2I2O9", "space_group": "Cc", "property": "relaxed structure and formation energy", "method": {"name": "r²SCAN", "program": "dft", "known_error": "On oxides and halides in our tests, it missed measured formation enthalpies by 0.07 eV per atom and volumes by 1% on average. Its competing phases and elements may have used any of our builds. Put on one zero, their energies agreed within 0.13 meV per atom in nine of ten, but about one magnetic run in fifty ended in another state."}, "notes": ["The values with spin–orbit coupling rest on a further run, with no atom moved. All the others leave it out.", "The hull is built from a list of measured and predicted phases of these elements, in the same method. Most of those were relaxed by a learned potential and then loosely by DFT, which in a few left the potential's cell as it was.", "A label such as P1 counts that element's sites, in the structure's order.", "Our list of phases has no other structure of this formula, so none was compared.", "The gap in r²SCAN is typically 20 to 30% too narrow, by our tests."], "structure": {"cell": {"a": 5.241, "b": 14.915, "c": 10.227, "beta": 91.85}, "sites": [["P", "4a", 0, 0.1355, 0], ["P", "4a", 0.0337, 0.1444, 0.5662], ["I", "4a", 0.0197, 0.4934, 0.042], ["I", "4a", 0.2601, 0.218, 0.2811], ["O", "4a", 0.0107, 0.1588, 0.1476], ["O", "4a", 0.0158, 0.153, 0.4168], ["O", "4a", 0.0309, 0.2207, 0.9165], ["O", "4a", 0.1996, 0.0654, 0.9637], ["O", "4a", 0.2301, 0.4, 0.4646], ["O", "4a", 0.304, 0.1201, 0.6167], ["O", "4a", 0.3471, 0.4275, 0.1159], ["O", "4a", 0.4577, 0.1249, 0.2861], ["O", "4a", 0.4661, 0.2632, 0.1257]], "relaxed_in": "r²SCAN", "before_relaxation": {"source": "a guess, made by putting other elements into another crystal's structure, and relaxing or resizing it with learned potentials", "space_group": "Cc", "cell": {"a": 5.268, "b": 14.783, "c": 10.335, "beta": 94.32}, "sites": [["P", "4a", 0, 0.1333, 0], ["P", "4a", 0.0474, 0.1484, 0.5702], ["I", "4a", 0.0309, 0.4918, 0.0426], ["I", "4a", 0.2646, 0.2174, 0.2825], ["O", "4a", 0.0065, 0.1557, 0.1459], ["O", "4a", 0.0212, 0.1605, 0.4224], ["O", "4a", 0.0336, 0.2206, 0.9198], ["O", "4a", 0.1985, 0.063, 0.9666], ["O", "4a", 0.2307, 0.4024, 0.457], ["O", "4a", 0.3186, 0.1211, 0.6215], ["O", "4a", 0.3633, 0.4246, 0.1154], ["O", "4a", 0.452, 0.1196, 0.2927], ["O", "4a", 0.485, 0.2599, 0.134]]}}, "values": {"formation_energy_eV_per_atom": -1.267, "energy_above_hull_meV_per_atom": 0, "cohesive_energy_eV_per_atom": 3.95, "band_gap_eV": 3.05, "gap_is_direct": false, "least_direct_gap_eV": 3.08, "density_g_per_cm3": 3.82, "volume_Å3_per_atom": 15.37, "magnetic_order": "none", "formation_energy_with_spin_orbit_eV_per_atom": -1.263, "band_gap_with_spin_orbit_eV": 3.0, "least_direct_gap_with_spin_orbit_eV": 3.05, "dimensions_of_bonding": 3, "is_polar": true, "nearest_neighbours_Å": {"P–O": 1.53, "I–O": 1.73}, "neighbours": {"P1 and P2": "4 O at 1.53 to 1.55 Å", "I1": "4 O (2 at 2.10, 1 at 2.13 and 1 at 2.19 Å) [IO₄ square, angles 84 to 96°]", "I2": "5 O (1 at 1.73, 2 at 2.06 and 2 at 2.15 Å)", "O1, O2, O3, O4, O5, O6, O7 and O9": "1 P at 1.53 to 1.55 Å and 1 I at 2.06 to 2.19 Å (P–O–I 123 to 142°)", "O8": "1 I at 1.73 Å"}, "lowest_mixture_of_other_formulas": [{"formula": "PIO4", "space_group": "C2/c", "share_of_atoms": 0.923, "formation_energy_eV_per_atom": -1.369, "structure_is_by_analogy": true}, {"formula": "O2", "space_group": "C2/m", "share_of_atoms": 0.077, "formation_energy_eV_per_atom": -0.028, "structure_is_from": "the Materials Project"}], "energy_above_that_mixture_meV_per_atom": -1}, "notes_on_the_results": {"notes": ["DFT reaches this structure both by itself and after a learned potential has taken the relaxation's first steps. No distortion of lower symmetry was looked for, except any that an order of spins or orbitals brings, so the crystal may be unstable against one.", "Through its 4 O, each P shares corners with 4 I. Through its 4 O, I1 shares corners with 4 P. Through its 5 O, I2 shares corners with 4 P.", "The formation energy is relative to black P (measured enthalpies usually start from red P or else from white P, which lies higher), solid I₂ and O₂ molecules.", "No moments survive from a start with parallel spins.", "The band gap is indirect, from the zone-boundary point k = (0.5, 0.5, 0) to a point near k = (0.39, 0, −0.33). The least direct gap lies at a point near k = (0.43, 0.03, −0.04). Here k is in the reciprocal axes of the conventional cell."]}, "run_times": {"relaxation_and_ground_state": ["The learned potential PET-MAD, first guess at the structure, which DFT may not use (26 atoms): 11 s on 4 vCPUs (Intel Xeon).", "r²SCAN single point, 3 runs (26 atoms): from 23 s to 28 s (both of those: 30 k-points, spin-polarised) on 16 vCPUs (Intel Xeon), summing to 77 s.", "r²SCAN single point (26 atoms, 16 k-points): 18 s on 4 vCPUs (Intel Xeon).", "r²SCAN relaxation, 2 runs (26 atoms): 20 s (16 k-points, 7 steps) and 42 s (30 k-points, 10 steps) on 16 vCPUs (Intel Xeon).", "r²SCAN single point with band energies, 2 runs (26 atoms, 30 k-points): 24 s (bands at 28 k-points) and 35 s (bands at 45 k-points) on 16 vCPUs (Intel Xeon).", "r²SCAN+SOC single point with band energies (26 atoms, 16 k-points, bands at 13 k-points): 72 s on 16 vCPUs (Intel Xeon).", "Together these used 74 vCPU-minutes."]}}